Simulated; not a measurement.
{"material": "amorphous SiO₂/largely crystalline HfO₂ with an oxide layer of 50% Ce and 50% Y", "family": "dipole layers between amorphous silica and largely crystalline hafnia", "design": {"dopant": "Y", "codopant": "Ce", "share": 50}, "added_cations_1e14_per_cm2": {"Ce": 3.63, "Y": 3.63}, "method": "Learned potentials made this structure. NEP89 quenched the two films, and PET-MAD relaxed them, and then, with every mass set to 25 u, melted the middle of the stack at 5000 K, held it at 3200 K for 4.5 ps, cooled it to 1400 K in 9 ps and then to 100 K, and relaxed it. r²SCAN at 500 eV (PAW, Γ point, dipole correction) then relaxed it for up to 12 steps, towards 0.12 eV/Å. Atoms tagged 0 stayed where the potentials put them, and those tagged 2 moved as one body. The undoped stacks' and crystalline oxides' values were calculated beforehand in the DFT code, with the same PAW files. A threshold shift is the vacuum step of a blank, which is the same stack with a layer of HfO₂, less this stack's.", "check_against_measurements": "This method missed its check: for six elements, differences between mean shifts were 0.32 V off, where 0.25 was allowed and predicting no change gives 0.44. That supports a large change's direction, and not its size. The other quantities are unchecked. No measured shift was compared for Ce. Measured with Y alone, in other stacks: −0.14 V for 0.1 nm of its oxide, and −0.22 V for 0.7 nm (Zheng et al., IEEE Transactions on Electron Devices, 2022).", "limits": "There is no silicon channel, gate metal or fixed charge, and the layer was put at the interface by hand. The potentials have no explicit long-range electrostatics. PET-MAD's energies favour large dipoles more than r²SCAN's do, so it probably exaggerates differences between layers. The slab's free faces can set its gap. The melt's height is fixed by an assumed volume for each oxide, which the added thickness mostly repeats.", "note": "This is one small glass. Its step scatters from glass to glass by 0.6 to 1.2 V, depending on the layer, so only the mean of many is a prediction. A state's shares are as the DFT code divides it among the atoms, and another division would give other shares.", "zero_of_the_shifts": "The blank only adds HfO₂ to HfO₂, which should shift nothing, yet its vacuum step lies 0.26 ± 0.05 V from that of the stack with no layer, for an unknown cause. So the zero of these shifts is unsure by about that much, and those from the blank were mostly more negative than the measured ones.", "threshold_shift_of_all_cells_V": {"mean": -0.413, "standard_error": 0.062, "cells": 125, "mean_from_the_stack_with_no_layer": -0.145}, "r2SCAN": {"vacuum_step_hafnia_less_silica_eV": -0.122, "slab_gap_eV": 0.382, "highest_filled_state_shares": {"Si": 0.0, "O": 0.95, "Hf": 0.04, "Y": 0.0, "Ce": 0.0}, "lowest_empty_state_shares": {"Si": 0.0, "O": 0.03, "Hf": 0.0, "Y": 0.0, "Ce": 0.97}, "threshold_shift_V": -1.283, "largest_force_left_eV_per_angstrom": 0.099, "dopants": {"Ce": {"effective_coordination_number": 4.39, "oxygen_bond_angstrom": 2.191, "share_of_its_oxygens_on_Si": 0.37, "share_of_its_oxygens_on_Hf": 0.53}, "Y": {"effective_coordination_number": 5.24, "oxygen_bond_angstrom": 2.245, "share_of_its_oxygens_on_Si": 0.42, "share_of_its_oxygens_on_Hf": 0.47}}, "Si_O_Si_bridges": 42, "oxygens_on_one_Si": 12, "O_O_bonds": 0}, "structure_from_the_learned_potentials": {"cell_angstrom": [10.5, 10.5, 29.0], "elements": "Si O Si O O Si Si O Si O O O O Si O Si O O O O Si O Si O O Si Si Si O O O O Si O O Si O O O Si O O O Si O Si O O O O O O O Si Si O O O O O O O Si Si Si O Si O O Si O O O Hf O O O Hf Hf O Hf O O O O O O O O O O Hf O O O Hf O O O Hf O O O O O Hf O O O Hf O Hf O Hf Hf O Hf O O O O O Hf Hf O Hf Hf O O O Hf O Hf Hf O O Hf O O O Hf O Hf Hf Y O O O Y O Ce Y O O Ce Ce O O O Ce O O O O Y O", "tags": "0000110001101111111110100001111010101101010011010100110011100000000011001221112122121221222111111121221122212212212212111222111122122112212221111111111111111111111111", "positions_angstrom": [[4.75, 7.036, 8.553], [2.42, 5.132, 5.807], [0.911, 1.338, 6.072], [9.968, 1.146, 5.303], [0.12, 9.428, 11.458], [7.312, 5.558, 9.279], [4.015, 5.354, 6.185], [6.361, 6.863, 8.763], [9.177, 10.267, 5.736], [9.97, 8.144, 9.37], [3.614, 2.294, 11.538], [8.077, 5.046, 7.906], [2.697, 8.153, 14.996], [3.954, 0.83, 10.828], [6.794, 4.166, 10.01], [3.302, 8.602, 13.575], [2.674, 4.419, 10.31], [1.535, 5.888, 18.212], [5.14, 10.497, 11.571], [4.458, 7.515, 10.08], [1.528, 4.751, 9.239], [4.184, 5.686, 7.794], [1.698, 9.273, 11.151], [8.884, 2.545, 8.018], [4.571, 6.675, 5.397], [6.017, 2.934, 6.16], [1.333, 4.062, 6.401], [9.487, 9.424, 10.29], [1.958, 8.703, 9.644], [6.896, 5.263, 12.791], [4.438, 0.893, 9.271], [9.097, 10.41, 7.376], [10.113, 3.817, 11.34], [2.568, 8.235, 5.416], [4.65, 7.74, 13.129], [8.727, 3.839, 7.044], [9.477, 4.935, 12.411], [6.924, 1.497, 9.744], [7.56, 3.459, 5.955], [8.197, 6.008, 12.214], [10.188, 4.301, 6.407], [4.985, 6.313, 15.551], [1.618, 2.688, 5.566], [0.97, 7.788, 8.769], [1.497, 6.292, 8.852], [8.08, 8.294, 14.562], [4.386, 8.223, 7.493], [4.119, 8.913, 17.846], [6.209, 0.022, 7.412], [9.71, 0.458, 9.7], [0.701, 8.116, 7.234], [10.209, 9.089, 5.216], [0.079, 4.462, 9.932], [2.617, 3.594, 11.693], [6.171, 10.5, 5.782], [0.667, 1.459, 7.672], [8.046, 6.298, 10.598], [2.484, 0.192, 11.106], [2.294, 8.352, 12.32], [5.818, 1.536, 5.32], [7.659, 10.104, 5.206], [1.819, 3.884, 7.922], [4.148, 8.184, 5.87], [5.887, 1.155, 8.521], [1.2, 8.951, 5.93], [4.926, 4.071, 5.767], [9.696, 1.158, 8.262], [5.078, 9.391, 5.28], [3.719, 10.175, 13.741], [7.248, 2.741, 10.787], [1.77, 10.483, 5.942], [5.759, 2.565, 7.73], [4.228, 7.689, 20.036], [4.344, 2.423, 23.37], [0.344, 9.427, 21.782], [6.843, 4.23, 20.111], [4.072, 5.922, 18.097], [5.328, 9.436, 19.519], [7.01, 7.673, 22.267], [9.224, 5.953, 18.079], [4.347, 5.922, 23.369], [3.201, 0.674, 23.792], [9.396, 2.503, 17.901], [5.643, 7.671, 23.739], [6.65, 0.638, 20.088], [0.346, 5.925, 21.781], [5.595, 9.426, 21.783], [2.036, 0.59, 16.153], [0.391, 4.173, 23.736], [8.12, 2.423, 21.978], [8.123, 5.923, 21.976], [2.784, 4.265, 18.56], [6.78, 7.664, 20.006], [9.489, 7.743, 19.802], [5.204, 0.308, 16.15], [5.413, 5.959, 19.726], [6.8, 9.271, 14.12], [1.433, 0.614, 20.143], [8.451, 4.173, 23.789], [0.078, 5.941, 19.663], [5.592, 2.424, 21.783], [3.203, 7.674, 23.791], [0.995, 3.138, 11.959], [1.513, 7.665, 20.184], [0.341, 2.422, 21.779], [9.596, 2.422, 23.366], [3.2, 4.174, 23.794], [1.862, 2.529, 18.134], [5.642, 4.172, 23.739], [9.599, 9.422, 23.37], [6.754, 2.578, 18.144], [9.595, 5.922, 23.366], [0.394, 0.674, 23.738], [5.619, 4.763, 16.57], [1.759, 4.173, 22.266], [2.873, 9.424, 21.979], [3.643, 1.348, 17.002], [5.595, 5.923, 21.782], [4.282, 4.103, 19.92], [1.548, 4.162, 20.173], [9.612, 4.123, 19.828], [8.453, 0.675, 23.794], [4.346, 9.423, 23.368], [7.009, 0.673, 22.268], [7.646, 4.352, 16.311], [0.198, 9.45, 19.578], [8.091, 7.666, 18.26], [9.283, 9.355, 17.817], [2.87, 2.424, 21.981], [2.873, 5.922, 21.979], [5.5, 2.428, 19.693], [5.643, 0.675, 23.741], [1.759, 0.672, 22.264], [2.783, 7.577, 18.578], [4.255, 3.343, 17.306], [8.121, 9.424, 21.985], [1.761, 7.673, 22.265], [4.364, 0.894, 18.945], [8.452, 7.67, 23.793], [0.393, 7.674, 23.737], [7.008, 4.173, 22.265], [6.644, 5.865, 18.098], [8.184, 4.174, 18.366], [0.34, 2.329, 19.549], [7.698, 3.627, 14.276], [7.948, 9.236, 10.74], [8.258, 7.354, 13.113], [9.535, 8.802, 14.866], [0.872, 9.231, 15.803], [3.049, 4.422, 12.959], [5.754, 0.979, 14.112], [4.804, 5.506, 13.548], [7.507, 7.638, 15.975], [0.776, 0.084, 13.928], [2.111, 1.392, 14.028], [8.083, 0.731, 18.006], [5.646, 3.869, 14.741], [6.663, 2.501, 12.265], [6.666, 9.264, 18.003], [6.046, 8.506, 11.36], [7.491, 1.584, 14.921], [9.489, 0.667, 19.65], [8.894, 2.82, 11.039], [3.772, 2.091, 14.955], [5.402, 8.524, 16.074], [1.357, 8.91, 17.973]]}, "structure_after_r2SCAN": {"cell_angstrom": [10.5, 10.5, 29.0], "elements": "Si O Si O O Si Si O Si O O O O Si O Si O O O O Si O Si O O Si Si Si O O O O Si O O Si O O O Si O O O Si O Si O O O O O O O Si Si O O O O O O O Si Si Si O Si O O Si O O O Hf O O O Hf Hf O Hf O O O O O O O O O O Hf O O O Hf O O O Hf O O O O O Hf O O O Hf O Hf O Hf Hf O Hf O O O O O Hf Hf O Hf Hf O O O Hf O Hf Hf O O Hf O O O Hf O Hf Hf Y O O O Y O Ce Y O O Ce Ce O O O Ce O O O O Y O", "tags": "0000110001101111111110100001111010101101010011010100110011100000000011001221112122121221222111111121221122212212212212111222111122122112212221111111111111111111111111", "positions_angstrom": [[4.75, 7.036, 8.553], [2.42, 5.132, 5.807], [0.911, 1.338, 6.072], [9.968, 1.146, 5.303], [0.156, 9.381, 11.4], [7.332, 5.58, 9.248], [4.015, 5.354, 6.185], [6.361, 6.863, 8.763], [9.177, 10.267, 5.736], [9.962, 8.131, 9.342], [3.62, 2.207, 11.469], [8.077, 5.046, 7.906], [2.641, 7.568, 14.743], [3.989, 0.755, 10.802], [6.758, 4.194, 9.939], [3.308, 8.164, 13.42], [2.634, 4.371, 10.354], [1.937, 5.279, 17.802], [5.217, 10.481, 11.529], [4.473, 7.536, 10.073], [1.528, 4.73, 9.247], [4.184, 5.686, 7.794], [1.732, 9.161, 11.13], [8.884, 2.545, 8.018], [4.571, 6.675, 5.397], [6.017, 2.934, 6.16], [1.333, 4.062, 6.401], [9.486, 9.4, 10.273], [1.967, 8.753, 9.559], [7.127, 5.319, 12.735], [4.439, 0.846, 9.243], [9.097, 10.41, 7.376], [10.15, 3.688, 11.251], [2.568, 8.235, 5.416], [4.686, 7.321, 12.972], [8.727, 3.839, 7.044], [9.654, 4.845, 12.32], [6.957, 1.486, 9.692], [7.56, 3.459, 5.955], [8.445, 5.978, 12.111], [10.188, 4.301, 6.407], [5.282, 5.854, 15.282], [1.618, 2.688, 5.566], [0.97, 7.788, 8.769], [1.475, 6.284, 8.91], [8.289, 8.207, 14.25], [4.386, 8.223, 7.493], [4.407, 8.454, 17.426], [6.209, 0.022, 7.412], [9.693, 0.452, 9.701], [0.701, 8.116, 7.234], [10.209, 9.089, 5.216], [0.064, 4.329, 9.836], [2.578, 3.454, 11.69], [6.171, 10.5, 5.782], [0.667, 1.459, 7.672], [8.186, 6.237, 10.505], [2.57, 0.056, 11.187], [2.371, 8.042, 12.081], [5.818, 1.536, 5.32], [7.659, 10.104, 5.206], [1.819, 3.884, 7.922], [4.148, 8.184, 5.87], [5.887, 1.155, 8.521], [1.2, 8.951, 5.93], [4.926, 4.071, 5.767], [9.696, 1.158, 8.262], [5.078, 9.391, 5.28], [3.878, 9.674, 13.665], [7.198, 2.772, 10.684], [1.77, 10.483, 5.942], [5.759, 2.565, 7.73], [4.618, 7.118, 19.562], [4.748, 1.817, 22.944], [0.748, 8.821, 21.355], [7.231, 3.63, 19.639], [4.463, 5.293, 17.696], [5.682, 8.92, 19.137], [7.414, 7.067, 21.841], [9.606, 5.372, 17.661], [4.751, 5.316, 22.942], [3.605, 0.068, 23.365], [9.843, 1.918, 17.458], [6.047, 7.066, 23.313], [7.048, 0.052, 19.643], [0.75, 5.319, 21.355], [5.999, 8.82, 21.357], [2.164, -0.018, 15.957], [0.796, 3.567, 23.31], [8.524, 1.817, 21.552], [8.527, 5.318, 21.55], [3.202, 3.68, 18.237], [7.18, 7.063, 19.645], [9.861, 7.112, 19.45], [5.535, -0.09, 15.866], [5.793, 5.401, 19.344], [6.874, 8.908, 13.653], [1.811, 0.013, 19.697], [8.855, 3.568, 23.363], [0.473, 5.34, 19.249], [5.996, 1.819, 21.356], [3.607, 7.068, 23.364], [0.978, 2.927, 11.851], [1.916, 7.044, 19.755], [0.745, 1.816, 21.352], [10.0, 1.816, 22.94], [3.604, 3.568, 23.368], [2.284, 1.949, 17.748], [6.046, 3.566, 23.312], [10.003, 8.816, 22.943], [7.244, 1.923, 17.737], [10.0, 5.316, 22.94], [0.798, 0.068, 23.312], [5.915, 4.268, 16.281], [2.163, 3.568, 21.839], [3.277, 8.818, 21.553], [3.836, 0.712, 16.81], [5.999, 5.317, 21.356], [4.658, 3.568, 19.631], [1.914, 3.558, 19.758], [9.993, 3.526, 19.412], [8.857, 0.069, 23.367], [4.75, 8.818, 22.942], [7.413, 0.068, 21.842], [7.927, 3.85, 15.923], [0.562, 8.84, 19.211], [8.439, 7.055, 17.954], [9.683, 8.692, 17.467], [3.274, 1.818, 21.554], [3.278, 5.316, 21.553], [5.893, 1.891, 19.239], [6.047, 0.069, 23.314], [2.163, 0.067, 21.838], [3.149, 6.998, 18.132], [4.789, 2.658, 17.202], [8.525, 8.818, 21.559], [2.165, 7.068, 21.839], [4.7, 0.292, 18.686], [8.856, 7.065, 23.367], [0.798, 7.069, 23.311], [7.413, 3.568, 21.839], [7.03, 5.354, 17.715], [8.599, 3.556, 17.936], [0.702, 1.723, 19.141], [7.93, 3.358, 13.855], [7.952, 9.179, 10.738], [8.813, 7.315, 12.918], [9.386, 9.203, 14.793], [0.901, 8.717, 15.603], [3.014, 4.213, 12.989], [5.814, 0.856, 13.941], [4.965, 5.082, 13.324], [7.783, 7.278, 15.495], [1.13, -0.649, 13.656], [2.17, 0.882, 13.922], [8.462, 0.102, 17.566], [5.823, 3.383, 14.462], [6.487, 2.6, 12.092], [7.008, 8.676, 17.625], [6.048, 8.44, 11.464], [7.729, 1.286, 14.309], [9.864, 0.072, 19.216], [8.828, 2.79, 11.068], [3.839, 1.651, 14.894], [5.68, 8.097, 15.675], [1.704, 8.307, 17.616]]}, "run_times": ["melt and quench of 2 cells with the learned potential PET-MAD, 64 runs (166 atoms): 2,122 to 6,489 s each on 4 vCPUs (AMD EPYC, Intel Xeon).", "r²SCAN relaxation, 128 runs (166 atoms): 437 to 18,633 s each on 16 vCPUs (AMD EPYC, Intel Xeon).", "HSE06 single point, 4 runs (166 atoms): 492 to 839 s each on 16 vCPUs (AMD EPYC)."]}